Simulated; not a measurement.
{"formula": "NaLiCoCl4", "space_group": "C2", "property": "electric field gradients and quadrupole couplings", "method": {"name": "r²SCAN+U+rVV10 (U = 2.3 eV on Co)", "program": "dft", "known_error": "In our tests on 74 crystals, none a known magnet or with a U, 83 quadrupole couplings lay typically 10% from the measured ones, but small ones can be far off, and in four salts with nearly degenerate d orbitals Fe's Mössbauer splittings were mostly 1.6 to 3 times too large."}, "notes": ["The gradients are for atoms at rest. Vzz is the tensor's principal value of largest size. A coupling is the size of eQVzz/h, for the isotope's tabulated quadrupole moment Q (Stone, IAEA, INDC(NDS)-0833, 2021). A site's number counts its element's sites in the structure's order.", "The gradients are those of the magnetic state, whose order, uneven filling of the orbitals or slight distortion can give a site a gradient or an asymmetry that the structure's symmetry forbids. Where it makes a site's atoms differ, the largest is given. An NQR line leaves out the hyperfine field of that order, which would split it.", "The remaining notes are on the crystal's structure and ground state.", "In our tests on five chlorides and bromides, the gap in r²SCAN with a U was up to 1.5 eV too narrow.", "r²SCAN+U+rVV10 can choose the wrong magnetic order, or give one to a crystal that really has none."], "caution": "The crystal's structure or ground state is in some doubt; see the notes after the results.", "values": {"sites": {"Na": {"Vzz_1e21_V_per_m2": -0.5, "asymmetry": 0.11, "isotope": "23Na", "quadrupole_coupling_size_MHz": 1.25, "highest_NQR_line_MHz": 0.626}, "Li": {"Vzz_1e21_V_per_m2": -0.115, "asymmetry": 0.29, "isotope": "7Li", "quadrupole_coupling_size_MHz": 0.111, "highest_NQR_line_MHz": 0.056}, "Co": {"Vzz_1e21_V_per_m2": 6.18, "asymmetry": 0.6, "isotope": "59Co", "quadrupole_coupling_size_MHz": 62.8, "highest_NQR_line_MHz": 12.9}, "Cl1": {"Vzz_1e21_V_per_m2": 8.36, "asymmetry": 0.66, "Vzz_axis": "towards a neighbouring Co", "isotope": "35Cl", "quadrupole_coupling_size_MHz": 16.5, "highest_NQR_line_MHz": 8.83}, "Cl2": {"Vzz_1e21_V_per_m2": 6.76, "asymmetry": 0.12, "Vzz_axis": "towards a neighbouring Co", "isotope": "35Cl", "quadrupole_coupling_size_MHz": 13.3, "highest_NQR_line_MHz": 6.69}}}, "structure": {"cell": {"a": 7.946, "b": 7.801, "c": 6.386, "beta": 128.15}, "sites": [["Na", "2a", 0, 0, 0], ["Li", "2a", 0, 0.5327, 0], ["Co", "2b", 0, 0.3165, 0.5], ["Cl", "4c", 0.2263, 0.4725, 0.4664], ["Cl", "4c", 0.2324, 0.2297, 0.9424]], "relaxed_in": "r²SCAN+U+rVV10 (U = 2.3 eV on Co)", "starting_structure": "a calculated one from the Alexandria database"}, "ground_state": {"method": "r²SCAN+U+rVV10", "program": "dft", "energy_above_hull_meV_per_atom": 64, "magnetic_order": "ferromagnetic", "kind_of_order_is_decided_in_this_method": false}, "notes_on_the_results": {"notes": ["By Löwdin's projections, Cl1's p orbital along the axis of Vzz holds 1.81 electrons, and the two across it 1.94 each on average; Cl2's p orbital along the axis of Vzz holds 1.82 electrons, and the two across it 1.93 each on average. These counts move charge from anions to cations, so they compare only between sites with like neighbours, and to about 0.03 electron. In our tests an imbalance of under 0.2 electron followed the gradient poorly.", "The remaining notes are on the crystal's structure and ground state.", "The crystal's relaxation began in space group I-4 with 7 atoms in the primitive cell, and didn't keep that symmetry.", "The magnetic order is undecided, since the lowest states are too close to rank with confidence.", "The gap depends on the order: in r²SCAN+U+rVV10 and on the same k-points, another state, with opposed spins and no net moment, has a gap that is 0.06 eV wider.", "The electrons with a U may settle in several states, and this is the lowest that a search found in this cell."]}, "run_times": {"this_property": ["r²SCAN+U+rVV10 single point with electric field gradients (14 atoms, 128 k-points, spin-polarised): 31 s on 16 vCPUs (Intel Xeon).", "r²SCAN+U+rVV10 single point (14 atoms, 128 k-points, spin-polarised): 46 s on 16 vCPUs (Intel Xeon).", "Together these used 21 vCPU-minutes."]}}